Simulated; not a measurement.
{"material": "RuO₂ on GaN(10-10)", "family": "contacts to nitride semiconductors", "design": {"semiconductor": "GaN", "face": "(10-10)", "contact": "RuO2"}, "name": "RuO₂ on GaN(10-10)", "semiconductor": "GaN", "semiconductor_face": "(10-10)", "contact": "RuO2", "contact_structure": "rutile type", "contact_space_group": "P4_2/mnm", "spin": "none, so any magnetic order is left out", "terminating_element": null, "segregated_element": null, "method": "Periodic cells of alternating semiconductor and contact, each with two interfaces and its own orientation of the contact, which takes the strain. The learned potential PET-MAD chose each cell's endings and arrangement. Our DFT code then relaxed all but the semiconductor's middle in r²SCAN (PAW, 480 eV). A barrier joins r²SCAN's Fermi level to the bulk's HSE06 band edges through the electrostatic potential in that middle, with spin–orbit coupling in the valence edge. It and the interface energy are means of the cell's two interfaces. The interface energy is against the bulk semiconductor and the strained contact, whose strain energy is the learned potential's, at the chemical potentials given, which are in the middle of any range that is left free, and against the pure element for any added atoms. That with no reservoir has each cell at the potentials that favour it least, of those that the two crystals allow. A relaxation has settled once its forces are under 0.12 eV/Å and the next step promises under 0.03 eV, or once they are under 0.35 eV/Å and two steps have gained under 0.03 eV.", "check_against_measurements": {"summary": "This method failed its comparison with measurements on such contacts. Against published electron barriers of 13 contacts on GaN and AlN, it was 1.16 eV off (root mean square), though studies of n-type and p-type layers differ by more than that among themselves. Within one study, the difference between two contacts was 1.00 eV off, which is worse than the 0.42 eV of predicting none. AlGaN₂, BN, most compounds and interface energies are unchecked. That comparison came before the search was made to favour stoichiometric faces, and a rerun of most of its cases was still worse than predicting none. The calculated gaps of GaN and AlN are 3.15 and 5.61 eV, against a measured 3.43 (Liu et al., MRS Proceedings) and 6.02 (Physical Review B 82, 075208, 2010). So these values are this method's, and aren't known to be a real contact's.", "properties": {}}, "notes": ["every interface is clean and at 0 K; the search lets the outer 3 to 4 Å of each crystal mix, which for a reactive metal can take up most or all of the contact, as that may be only 11 Å thick", "the search is short and can miss the lowest arrangement, and the barriers have no image lowering or band bending", "the k-mesh is shifted to leave out the zone's centre, so states at a band's very edge aren't sampled; a negative barrier means that the Fermi level lies in the band, and its size is rough", "VASP supplied the band edges' small steps from the k-mesh to the true extrema, and the spin–orbit shift", "in choosing the cells, any more or less N than a stoichiometric face has was priced at whichever end of the semiconductor's range of chemical potentials favours it least"], "caution": "Some of these results are doubtful; see the notes after them.", "electron_barrier_eV": 1.73, "hole_barrier_eV": 1.43, "hse06_band_gap_eV": 3.15, "interface_energy_J_per_m2": -0.13, "interface_energy_with_no_reservoir_J_per_m2": 1.44, "values_are": "means over the cells", "cells_without_a_result": 0, "barrier_standard_error_eV": 0.27, "barrier_standard_error_is": "from the 0.27 eV by which such a contact's cells usually scatter", "chemical_potentials_against_the_elements_eV": {"Ga": -0.65, "N": -0.65, "Ru": -1.77, "O": -0.89}, "cells": [{"contact_face": "(101)", "contact_strains_percent": [6.8, -4.7], "area_angstrom2": 49.7, "formula": "Ga46N42O40Ru16", "electron_barrier_eV": 1.73, "hole_barrier_eV": 1.43, "interface_energy_J_per_m2": -0.13, "rough_electron_barriers_at_the_semiconductors_upper_and_lower_faces_from_the_field_in_its_middle_eV": [1.88, 1.57], "k_mesh": [6, 4, 1], "largest_force_eV_per_angstrom": 0.082, "relaxation_settled": true, "thickest_mixed_layer_angstrom": 1.8, "contact_atoms": 56, "contact_atoms_over_3.6_angstrom_from_the_semiconductors": 30, "structure_from_the_learned_potential": {"lattice_angstrom": [[0.0, 5.194, 0.0], [-9.565, 0.0, 0.0], [0.289, 0.5, 32.978]], "species": ["O", "O", "O", "O", "Ru", "Ru", "Ru", "Ru", "O", "O", "O", "O", "N", "Ga", "Ga", "O", "O", "N", "Ga", "Ga", "O", "O", "N", "N", "Ga", "Ga", "Ga", "N", "Ga", "N", "Ga", "Ga", "N", "N", "Ga", "N", "Ga", "N", "Ga", "N", "Ga", "N", "Ga", "N", "Ga", "N", "Ga", "N", "Ga", "N", "Ga", "N", "Ga", "N", "Ga", "N", "Ga", "N", "Ga", "N", "Ga", "N", "Ga", "N", "Ga", "N", "Ga", "N", "Ga", "N", "Ga", "N", "Ga", "N", "Ga", "N", "Ga", "N", "Ga", "N", "Ga", "N", "Ga", "Ga", "N", "N", "Ga", "N", "N", "Ga", "N", "N", "Ga", "Ga", "N", "Ga", "Ga", "Ga", "N", "N", "O", "O", "N", "Ga", "Ga", "Ga", "O", "O", "O", "O", "O", "O", "Ru", "Ru", "Ru", "Ru", "O", "O", "O", "O", "O", "O", "O", "O", "Ru", "Ru", "Ru", "Ru", "O", "O", "O", "O", "O", "O", "O", "O", "Ru", "Ru", "Ru", "Ru", "O", "O", "O", "O"], "cartesian_positions_angstrom": [[-7.232, 3.383, -12.837], [-2.446, 3.415, -12.826], [-6.648, 0.8, -12.831], [-1.881, 0.82, -12.822], [-0.992, 2.417, -12.144], [-5.776, 2.355, -12.081], [-3.297, 4.951, -12.057], [-8.088, 4.96, -12.052], [-9.122, 1.356, -11.318], [-4.449, 1.191, -11.212], [-0.051, 3.948, -11.139], [-4.535, 3.662, -10.961], [-7.22, 4.318, -10.458], [-0.86, 0.274, -10.32], [-5.418, 5.154, -10.242], [-1.62, 2.194, -10.132], [-2.547, 4.843, -10.054], [-7.322, 3.248, -9.898], [-3.133, 3.117, -9.552], [-9.244, 2.597, -9.406], [-9.283, 0.72, -8.933], [-5.017, 0.35, -8.576], [-3.236, 3.227, -7.594], [-9.542, 3.236, -7.532], [-3.389, 5.167, -7.324], [-9.528, 5.161, -7.275], [-6.275, 5.141, -7.15], [-6.381, 3.283, -7.219], [-1.604, 2.592, -6.607], [-1.668, 0.622, -6.562], [-4.821, 2.593, -6.47], [-7.944, 2.608, -6.471], [-7.949, 0.655, -6.413], [-4.744, 0.694, -6.204], [-4.775, -0.031, -4.486], [-4.761, 3.237, -4.581], [-1.615, 0.003, -4.636], [-1.6, 3.222, -4.706], [-7.964, -0.008, -4.579], [-7.995, 3.235, -4.592], [-6.377, 2.599, -3.682], [-6.377, 0.642, -3.682], [-3.188, 2.599, -3.682], [-3.188, 0.642, -3.682], [0.0, 2.599, -3.682], [0.0, 0.642, -3.682], [-3.188, 0.002, -1.841], [-3.188, 3.239, -1.841], [0.0, 0.002, -1.841], [0.0, 3.239, -1.841], [-6.377, 0.002, -1.841], [-6.377, 3.239, -1.841], [-4.783, 2.599, -0.92], [-4.783, 0.642, -0.92], [-1.594, 2.599, -0.92], [-1.594, 0.642, -0.92], [-7.971, 2.599, -0.92], [-7.971, 0.642, -0.92], [-1.594, 0.002, 0.92], [-1.594, 3.239, 0.92], [-7.971, 0.002, 0.92], [-7.971, 3.239, 0.92], [-4.783, 0.002, 0.92], [-4.783, 3.239, 0.92], [-3.188, 2.599, 1.841], [-3.188, 0.642, 1.841], [0.0, 2.599, 1.841], [0.0, 0.642, 1.841], [-6.377, 2.599, 1.841], [-6.377, 0.642, 1.841], [0.0, 0.002, 3.682], [0.0, 3.239, 3.682], [-6.377, 0.002, 3.682], [-6.377, 3.239, 3.682], [-3.188, 0.002, 3.682], [-3.188, 3.239, 3.682], [-1.599, 2.598, 4.588], [-1.596, 0.645, 4.584], [-7.962, 2.597, 4.585], [-7.967, 0.644, 4.585], [-4.785, 2.603, 4.627], [-4.787, 0.64, 4.61], [-7.968, 5.2, 6.422], [-1.599, 5.208, 6.427], [-7.938, 3.247, 6.41], [-1.608, 3.251, 6.411], [-4.784, 5.2, 6.459], [-4.793, 3.235, 6.498], [-9.553, 0.664, 7.298], [-9.554, 2.608, 7.272], [-3.193, 0.643, 7.348], [-6.392, 0.636, 7.383], [-3.161, 2.597, 7.387], [-6.405, 2.596, 7.406], [-9.52, 3.316, 9.031], [-0.057, 5.226, 9.159], [-3.118, 5.202, 9.218], [-6.408, 5.182, 9.22], [-3.133, 3.256, 9.248], [-6.447, 3.235, 9.353], [-4.796, 0.692, 9.894], [-7.984, 0.715, 9.98], [-1.581, 0.71, 10.006], [-4.749, 2.592, 10.082], [-1.428, 2.572, 10.089], [-8.142, 2.618, 10.205], [-9.552, 2.779, 11.492], [-4.475, 2.99, 11.808], [-6.961, 3.754, 12.709], [-2.115, 3.796, 12.749], [-6.424, 1.19, 12.739], [-1.652, 1.184, 12.839], [-5.499, 2.695, 13.326], [-0.717, 2.679, 13.336], [-7.737, 5.278, 13.411], [-2.962, 5.262, 13.453], [-9.333, 4.321, 14.086], [-8.718, 1.728, 14.098], [-4.568, 4.321, 14.117], [-3.972, 1.706, 14.142], [-6.998, 0.254, 15.174], [-2.23, 0.235, 15.214], [-6.323, 2.852, 15.156], [-1.52, 2.837, 15.167], [-7.868, 1.899, 15.881], [-3.089, 1.895, 15.895], [-0.662, 4.465, 15.876], [-5.453, 4.472, 15.881], [-8.709, 3.508, 16.619], [-3.949, 3.497, 16.642], [-9.384, 0.898, 16.623], [-4.593, 0.894, 16.638], [-6.989, 2.079, 17.653], [-2.222, 2.076, 17.658], [-6.318, 4.671, 17.655], [-1.541, 4.659, 17.656], [-7.849, 3.704, 18.395], [-3.08, 3.697, 18.414], [-0.687, 1.088, 18.388], [-5.459, 1.084, 18.402], [-8.727, 5.314, 19.153], [-3.936, 5.298, 19.186], [-9.401, 2.738, 19.105], [-4.582, 2.682, 19.192]]}, "structure_relaxed_in_r2scan": {"lattice_angstrom": [[0.0, 5.194, 0.0], [-9.565, 0.0, 0.0], [0.196, 0.476, 33.018]], "species": ["O", "O", "O", "O", "Ru", "Ru", "Ru", "Ru", "O", "O", "O", "O", "N", "Ga", "Ga", "O", "O", "N", "Ga", "Ga", "O", "O", "N", "N", "Ga", "Ga", "Ga", "N", "Ga", "N", "Ga", "Ga", "N", "N", "Ga", "N", "Ga", "N", "Ga", "N", "Ga", "N", "Ga", "N", "Ga", "N", "Ga", "N", "Ga", "N", "Ga", "N", "Ga", "N", "Ga", "N", "Ga", "N", "Ga", "N", "Ga", "N", "Ga", "N", "Ga", "N", "Ga", "N", "Ga", "N", "Ga", "N", "Ga", "N", "Ga", "N", "Ga", "N", "Ga", "N", "Ga", "N", "Ga", "Ga", "N", "N", "Ga", "N", "N", "Ga", "N", "N", "Ga", "Ga", "N", "Ga", "Ga", "Ga", "N", "N", "O", "O", "N", "Ga", "Ga", "Ga", "O", "O", "O", "O", "O", "O", "Ru", "Ru", "Ru", "Ru", "O", "O", "O", "O", "O", "O", "O", "O", "Ru", "Ru", "Ru", "Ru", "O", "O", "O", "O", "O", "O", "O", "O", "Ru", "Ru", "Ru", "Ru", "O", "O", "O", "O"], "cartesian_positions_angstrom": [[-7.153, 3.366, -12.905], [-2.395, 3.392, -12.876], [-6.555, 0.764, -12.915], [-1.82, 0.804, -12.902], [-0.93, 2.414, -12.197], [-5.694, 2.349, -12.191], [-3.242, 4.954, -12.118], [-8.019, 4.95, -12.121], [-9.054, 1.367, -11.373], [-4.406, 1.181, -11.278], [-0.042, 4.002, -11.334], [-4.508, 3.671, -11.004], [-7.304, 4.314, -10.466], [-0.808, 0.273, -10.398], [-5.401, 5.154, -10.299], [-1.556, 2.239, -10.146], [-2.496, 4.866, -10.071], [-7.498, 3.388, -9.742], [-3.089, 3.152, -9.576], [-9.326, 2.578, -9.307], [-9.298, 0.702, -8.945], [-5.078, 0.362, -8.62], [-3.232, 3.234, -7.606], [-9.559, 3.233, -7.472], [-3.375, 5.163, -7.324], [-9.536, 5.161, -7.27], [-6.282, 5.136, -7.169], [-6.382, 3.279, -7.206], [-1.622, 2.591, -6.582], [-1.669, 0.626, -6.552], [-4.82, 2.589, -6.478], [-7.94, 2.604, -6.452], [-7.95, 0.651, -6.419], [-4.743, 0.685, -6.228], [-4.776, -0.029, -4.495], [-4.758, 3.236, -4.587], [-1.616, 0.004, -4.629], [-1.604, 3.227, -4.696], [-7.962, -0.008, -4.58], [-7.994, 3.237, -4.583], [-6.377, 2.599, -3.682], [-6.377, 0.642, -3.682], [-3.188, 2.599, -3.682], [-3.188, 0.642, -3.682], [0.0, 2.599, -3.682], [0.0, 0.642, -3.682], [-3.188, 0.002, -1.841], [-3.188, 3.239, -1.841], [0.0, 0.002, -1.841], [0.0, 3.239, -1.841], [-6.377, 0.002, -1.841], [-6.377, 3.239, -1.841], [-4.783, 2.599, -0.92], [-4.783, 0.642, -0.92], [-1.594, 2.599, -0.92], [-1.594, 0.642, -0.92], [-7.971, 2.599, -0.92], [-7.971, 0.642, -0.92], [-1.594, 0.002, 0.92], [-1.594, 3.239, 0.92], [-7.971, 0.002, 0.92], [-7.971, 3.239, 0.92], [-4.783, 0.002, 0.92], [-4.783, 3.239, 0.92], [-3.188, 2.599, 1.841], [-3.188, 0.642, 1.841], [0.0, 2.599, 1.841], [0.0, 0.642, 1.841], [-6.377, 2.599, 1.841], [-6.377, 0.642, 1.841], [0.0, 0.002, 3.682], [0.0, 3.239, 3.682], [-6.377, 0.002, 3.682], [-6.377, 3.239, 3.682], [-3.188, 0.002, 3.682], [-3.188, 3.239, 3.682], [-1.599, 2.602, 4.592], [-1.595, 0.65, 4.583], [-7.964, 2.599, 4.588], [-7.967, 0.648, 4.583], [-4.785, 2.605, 4.627], [-4.786, 0.645, 4.606], [-7.969, 5.21, 6.423], [-1.596, 5.22, 6.429], [-7.939, 3.258, 6.412], [-1.604, 3.264, 6.413], [-4.78, 5.212, 6.457], [-4.791, 3.248, 6.495], [-9.551, 0.68, 7.302], [-9.554, 2.624, 7.283], [-3.189, 0.662, 7.345], [-6.388, 0.653, 7.372], [-3.159, 2.616, 7.387], [-6.404, 2.61, 7.403], [-9.518, 3.336, 9.046], [-0.051, 5.25, 9.167], [-3.115, 5.233, 9.217], [-6.402, 5.203, 9.204], [-3.13, 3.288, 9.248], [-6.441, 3.262, 9.331], [-4.797, 0.728, 9.886], [-7.971, 0.744, 9.961], [-1.578, 0.745, 10.005], [-4.749, 2.625, 10.061], [-1.436, 2.607, 10.105], [-8.125, 2.643, 10.208], [-9.54, 2.78, 11.507], [-4.494, 3.019, 11.806], [-6.993, 3.637, 12.649], [-2.117, 3.697, 12.69], [-6.43, 1.106, 12.819], [-1.682, 1.115, 12.866], [-5.491, 2.602, 13.298], [-0.716, 2.589, 13.32], [-7.76, 5.157, 13.376], [-2.984, 5.151, 13.41], [-9.356, 4.242, 14.057], [-8.737, 1.636, 14.079], [-4.598, 4.236, 14.094], [-3.987, 1.622, 14.11], [-7.014, 0.184, 15.161], [-2.245, 0.172, 15.188], [-6.332, 2.8, 15.126], [-1.536, 2.786, 15.136], [-7.875, 1.834, 15.837], [-3.098, 1.838, 15.852], [-0.677, 4.412, 15.854], [-5.468, 4.412, 15.853], [-8.722, 3.453, 16.576], [-3.956, 3.451, 16.592], [-9.391, 0.856, 16.594], [-4.606, 0.848, 16.597], [-6.994, 2.018, 17.623], [-2.226, 2.013, 17.624], [-6.337, 4.603, 17.63], [-1.551, 4.598, 17.642], [-7.864, 3.644, 18.368], [-3.088, 3.648, 18.381], [-0.708, 1.048, 18.364], [-5.469, 1.027, 18.357], [-8.736, 5.291, 19.118], [-3.96, 5.256, 19.145], [-9.425, 2.699, 19.074], [-4.603, 2.638, 19.126]]}}], "notes_on_the_results": {"notes": ["in its cell the two crystals have mixed, so the interface isn't abrupt: the barrier there is that of the mixed layer found, and not of the contact's own crystal and face, and the interface energy includes the heat of that reaction, as far as this thin cell and short search let it go", "the search could add or remove atoms at the chemical potentials given, as if from a reservoir, and the interface energy includes what that gained; had the two crystals been their only source, with pure elements left over, the same cells would give 1.44 J/m², or less if those elements reacted in turn"]}, "run_times": ["structure search with the learned potential PET-MAD, 3 runs (144 to 203 atoms): 785 to 1,586 s each on 16 vCPUs (AMD EPYC).", "r²SCAN relaxation in our DFT code (144 atoms): 321 s on 16 vCPUs (AMD EPYC).", "r²SCAN single point in our DFT code (144 atoms): 1,435 s on 16 vCPUs (Intel Xeon)."]}